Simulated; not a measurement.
{"formula": "EuCrAmSnO6", "space_group": "F-43m", "property": "optical response and colour of a metal", "method": {"name": "r²SCAN+U (U = 1 eV on Cr)", "program": "dft", "known_error": "In our tests on 21 metals, its reflectance near 633 nm missed the measured one by 4 percentage points in the median, but by 19 to 28 in copper, TiN and AuAl₂, and in an earlier test by 38 in VN."}, "notes": ["The spectrum is that of independent particles, without local fields or spin–orbit coupling. The free electrons' damping isn't calculated, but taken as 0.1 eV. The transitions between bands are smeared by 0.1 eV, and their lifetimes, which would smooth peaks and dips, are left out.", "A reflectance is a flat surface's at normal incidence, and the colour is that of its mirror reflection in daylight. They and ε are means over polarisations. The film is free-standing and has that mean ε, and the sunlight is AM1.5G. The sphere is far smaller than the wavelength, and a value for a range is a mean over photon energy.", "The lowest plasmon is taken as the first energy at which ε₁ rises through zero with an ε₂ under 2, or under 5 if that zero is sharp. The strongest peak of energy loss can lie far higher.", "The remaining notes are on the crystal's structure and ground state.", "One compound that might be among its lowest competing phases, EuCr₄Am₃O₁₂ (structure by analogy, space group Pm, with 20 atoms in its primitive cell), went uncalculated, so the energy above the hull may be too low.", "Nearly all the compounds of Am from which the hull is built are copies of like elements' compounds, so a missing competing phase is likelier than usual.", "r²SCAN puts Eu's filled 4f levels too high, which narrows the gap of a compound of divalent Eu or closes it, and its volume can be 5% too small.", "A partly filled 5f shell has several states in r²SCAN, and a calculation can end in one that is up to 0.1 eV per atom above the lowest, with another gap and another ranking of the magnetic orders. In our tests against measurement, r²SCAN bound trivalent americium too weakly, by about 0.8 eV for each Am atom, and tetravalent by 0.4. So it can make americium divalent where it really isn't.", "The ground state's moments on americium are the spins alone, without the orbital moments that spin–orbit coupling brings. In trivalent americium, the usual kind, the orbital moment cancels the spin, so americium may really have no moment.", "r²SCAN puts the filled 5f levels of americium too high and the empty ones too low, which can close a gap, and then makes its magnetic order unreliable.", "r²SCAN+U can choose the wrong magnetic order, or give one to a crystal that really has none."], "caution": "The crystal's structure or ground state is in some doubt; see the notes after the results.", "values": {"unscreened_plasma_energy_of_free_electrons_eV": 0.81, "polarisation_of_plasmon_and_onset": "in the direction in which the crystal conducts best", "lowest_plasmon_eV": 0.72, "interband_onset_eV": null, "width_of_clear_window_above_plasmon_eV": 2.68, "reflectance_percent": {"450 nm": 17, "550 nm": 16, "633 nm": 15, "650 nm": 14}, "permittivity_at_633_nm": {"ε1": 5.0, "ε2": 0.01}, "interband_ε2": {"0.5 eV": 6.3, "0.75 eV": 0.37, "1 eV": 0.1, "1.25 eV": 0.0, "1.5 eV": 0.0, "2 eV": 0.01, "3 eV": 0.51, "5 eV": 2.6}, "colour_CIELAB": {"L*": 46, "a*": -1, "b*": -3, "C*": 3}, "sunlight_absorbed_by_an_opaque_piece_percent": 86, "daylight_through_a_10_nm_film_percent": 93, "width_of_hyperbolic_range_eV": null, "absorption_of_a_small_sphere_in_water_um2_per_um3": {"400 to 700 nm": 0.76, "700 to 1350 nm": 0.14}, "mean_interband_ε2_from_800_to_2500_nm": 0.67}, "structure": {"cell": {"a": 7.912}, "sites": [["Eu", "4a", 0, 0, 0], ["Cr", "4c", 0.25, 0.25, 0.25], ["Am", "4b", 0.5, 0.5, 0.5], ["Sn", "4d", 0.75, 0.75, 0.75], ["O", "24g", 0.0037, 0.25, 0.25]], "relaxed_in": "r²SCAN+U (U = 1 eV on Cr)", "starting_structure": "a guess, made by putting other elements into another crystal's structure, with its cell estimated from like compounds, by learned potentials and a fit to DFT's volumes"}, "ground_state": {"method": "r²SCAN+U", "program": "dft", "energy_above_hull_meV_per_atom": 127, "magnetic_order": "ferrimagnetic"}, "notes_on_the_results": {"notes": ["The free electrons' plasma energy is 0.81 eV (1.0 along a, 0.7 along c and 0.7 along b). The plasmon is given for light polarised in the direction in which the crystal conducts best. With the transitions between bands, the lowest plasmon lies at 0.72 eV, where that polarisation's ε₁ rises through zero and ε₂, with the free electrons' part, is 0.79.", "Up to 8 eV, the mean ε₂ of the transitions between bands has a local peak of 6.7 at 6.5 eV. For light polarised in the direction in which the crystal conducts best, the ε₂ of the transitions between bands is already over 1 at 0.3 eV, the lowest energy that is looked at, so no onset is given. But it falls under 1 higher up. Counting only energies below 5 eV, it stays there longest from 0.67 eV, and that stretch ends at 3.40 eV. It stays under 1 from the plasmon up to 3.40 eV, which is a clear window of 2.68 eV.", "Between 0.5 and 5 eV, a small sphere of it in water absorbs with its most prominent peak at 0.60 eV, where its cross-section for each volume is 15 μm² per μm³ and ε is −2.5 + 2.3i for the polarisation that absorbs most. The sphere's plasmon needs ε₁ near −3.5 and a small ε₂.", "From 0.3 eV, the lowest energy that is looked at, to 0.52 eV, ε₁ is negative for one polarisation and positive for another, and that is the widest of several such stretches. But to count as hyperbolic it has to be larger in size than ε₂ in both, and no such range is 0.05 eV wide. Within that stretch it comes nearest at 0.41 eV, where ε is −6.4 + 11i along a and 4.6 + 8.6i along b.", "These are the figures of the magnetic order that is given, and can change much with that order. The plasma energy and colour can be far off if the moments are false. Correlation, which makes the electrons of a narrow f band heavier, is left out, so the real plasma energies are probably lower. Its magnetic order, with its orbitals, has less symmetry than the structure, and so adds to any difference between polarisations. Domains, or warmth, would average that part out. r²SCAN+U misplaces the f levels of Eu and Am, so the transitions from or to them are unreliable.", "The order of its spins splits polarisations that the structure makes alike, so its contrast between polarisations and any hyperbolic range may owe something to that order, and aren't given as values.", "The remaining notes are on the crystal's structure and ground state.", "A distortion to a lower symmetry strains the crystal by up to 0.3%, which is averaged out in the structure that is given.", "The crystal comes out as a metal with its U, which suits insulators: a U favours moments, and an order of charges or orbitals that would open a gap can be missed."]}, "run_times": {"this_property": ["r²SCAN+U single point with independent-particle optics (10 atoms, 9×9×9 k-mesh, 69 empty bands, k·p interpolation between the k-points, spin-polarised): 58 min on 4 vCPUs (Intel Xeon)."]}}